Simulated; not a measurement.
{"formula": "LaAg2", "space_group": "Cmcm", "property": "orbital make-up of the electronic states", "method": {"name": "r²SCAN, with Löwdin's projections of the states", "program": "our DFT code", "known_error": "In our tests on 61 crystals, our DFT code and VASP agreed within 0.05 eV on a centre and 1 point on a share nine times in ten, but another choice of orbitals often changes a share by 10 to 60% of itself, and typically moves a centre by 0.1 eV, or by 0.3 for an early metal's d and 0.7 for a metal's p."}, "notes": ["Our DFT code projects the states on free atoms' orbitals, made orthogonal by Löwdin's method, and our own script averages over energy, so counts and shares are approximate.", "A shell's centre is the mean energy of the middle 80% of its filled states, over all its element's atoms, and its marks are the means around their 10% and 90% points. Its count includes its share of the bonds, so a formally empty shell has one too.", "Energies are from the Fermi level, and states are counted down to −12 eV, or −17 for La 5d. A shell may have gaps between its marks, so its centre is a mean and needn't be a level. Weight in a distant band can pull a mark far out, and the centre too.", "Densities of states are of both spins, and are converged to about 5%, except beside narrow peaks and in dips. Those at the Fermi level are averaged over about 0.1 eV, so beside a steep edge they take in its tail.", "The rest of the states lies in shells that aren't named, such as most elements' outer s, or in no orbital, as between the atoms. Most metals' empty p shells aren't projected on, so their neighbours' counts and shares take in part of that weight.", "The d shell of La is wide enough to take in part of the neighbours' states, so its weight in the filled states and at the Fermi level can be too high.", "The f shell of La is empty in the free atom, so its count is mixed in from other states, and its weight in the filled states and at the Fermi level depends much on the projection."], "caution": "The crystal's structure or ground state is in some doubt; see the notes after the results.", "values": {"filled_shells": {"La 5d": {"electrons_per_atom": 2.5, "centre_eV": -2.0, "lower_mark_eV": -5.4, "upper_mark_eV": -0.3}, "La 4f": {"electrons_per_atom": 0.2, "centre_eV": -1.93, "lower_mark_eV": -5.4, "upper_mark_eV": -0.1}, "Ag 4d": {"electrons_per_atom": 9.8, "centre_eV": -5.05, "lower_mark_eV": -5.8, "upper_mark_eV": -4.2}}, "states_at_the_fermi_level_per_eV_per_atom": 0.56, "mean_states_per_eV_per_atom_in_ranges_from_the_fermi_level": {"−1.5 to 0 eV": 0.46, "−0.3 to 0 eV": 0.52, "0 to 0.3 eV": 0.53, "0 to 1.5 eV": 0.9}, "shares_at_the_fermi_level_percent": {"La 5d": 58, "La 4f": 8, "Ag 4d": 4, "the rest": 29}, "states_at_the_fermi_level_per_eV_per_atom_of_its_element": {"La 5d": 0.97, "La 4f": 0.13, "Ag 4d": 0.037}}, "structure": {"cell": {"a": 10.114, "b": 5.39, "c": 5.125}, "sites": [["La", "4c", 0, 0.2055, 0.25], ["Ag", "8g", 0.1873, 0.6786, 0.25]], "relaxed_in": "r²SCAN", "starting_structure": "a calculated one from the Alexandria database"}, "ground_state": {"method": "r²SCAN", "program": "our DFT code", "energy_above_hull_meV_per_atom": 66, "magnetic_order": "none"}, "notes_on_the_results": {"notes": ["Within 1.5 eV of the Fermi level the density of states, per eV and atom and averaged over about 0.1 eV, is highest (1.75) at +1.30 eV. Within 1.5 eV of the Fermi level it is lowest (0.38) at −0.75 eV.", "The remaining notes are on the crystal's structure and ground state.", "The crystal lies 66 meV per atom above another structure of this formula, one from the Materials Project in space group Imma."]}, "run_times": {"this_property": ["Our DFT code, r²SCAN single point with density of states (6 atoms, 448 k-points, 2,548-point k-mesh for the density of states): 33 s on 16 vCPUs (Intel Xeon)."]}}